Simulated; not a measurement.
{"formula": "MgCo6As2P2", "space_group": "Amm2", "property": "electric field gradients and quadrupole couplings", "method": {"name": "r²SCAN", "program": "dft", "known_error": "In our tests on 74 crystals, none a known magnet or with a U, 83 quadrupole couplings lay typically 10% from the measured ones, but small ones can be far off, and in four salts with nearly degenerate d orbitals Fe's Mössbauer splittings were mostly 1.6 to 3 times too large."}, "notes": ["The gradients are for atoms at rest. Vzz is the tensor's principal value of largest size. A coupling is the size of eQVzz/h, for the isotope's tabulated quadrupole moment Q (Stone, IAEA, INDC(NDS)-0833, 2021). A site's number counts its element's sites in the structure's order.", "The gradients are those of the magnetic state, whose order, uneven filling of the orbitals or slight distortion can give a site a gradient or an asymmetry that the structure's symmetry forbids. Where it makes a site's atoms differ, the largest is given. An NQR line leaves out the hyperfine field of that order, which would split it.", "The remaining notes are on the crystal's structure and ground state.", "r²SCAN puts the magnetic metals Cr, Fe and Co too low in energy beside many of their compounds, so one that has been made can seem unstable, most of all where that element is among its competing phases.", "r²SCAN can give a metal moments that are too large, or that the real one lacks, and can choose the wrong order."], "caution": "Some of these results are doubtful; see the notes after them.", "structure": {"cell": {"a": 3.417, "b": 6.6, "c": 11.649}, "sites": [["Mg", "2a", 0, 0, 0], ["Co", "2a", 0, 0, 0.4563], ["Co", "2b", 0.5, 0, 0.7764], ["Co", "4d", 0, 0.1948, 0.2466], ["Co", "4e", 0.5, 0.2016, 0.5907], ["As", "4e", 0.5, 0.2282, 0.3952], ["P", "2a", 0, 0, 0.6512], ["P", "2b", 0.5, 0, 0.1738]], "relaxed_in": "r²SCAN", "starting_structure": "a calculated one from the Open Quantum Materials Database"}, "values": {"sites": {"Mg": {"Vzz_1e21_V_per_m2": 0.7, "asymmetry": 0.03, "isotope": "25Mg", "quadrupole_coupling_size_MHz": 3.35, "highest_NQR_line_MHz": 1.0}, "Co1": {"Vzz_1e21_V_per_m2": 0.12, "asymmetry": 0.82, "isotope": "59Co", "quadrupole_coupling_size_MHz": 1.18, "highest_NQR_line_MHz": 0.235}, "Co2": {"Vzz_1e21_V_per_m2": -1.63, "asymmetry": 0.34, "isotope": "59Co", "quadrupole_coupling_size_MHz": 16.6, "highest_NQR_line_MHz": 3.51}, "Co3": {"Vzz_1e21_V_per_m2": 1.6, "asymmetry": 0.85, "isotope": "59Co", "quadrupole_coupling_size_MHz": 16.2, "highest_NQR_line_MHz": 3.21}, "Co4": {"Vzz_1e21_V_per_m2": -1.26, "asymmetry": 0.26, "isotope": "59Co", "quadrupole_coupling_size_MHz": 12.8, "highest_NQR_line_MHz": 2.72}, "As": {"Vzz_1e21_V_per_m2": -6.85, "asymmetry": 0.79, "Vzz_axis": "at 21° to its shortest bond (to Co)", "isotope": "75As", "quadrupole_coupling_size_MHz": 51.5, "highest_NQR_line_MHz": 28.3}, "P1": {"Vzz_1e21_V_per_m2": 1.02, "asymmetry": 0.98}, "P2": {"Vzz_1e21_V_per_m2": 3.06, "asymmetry": 0.93}}}, "ground_state": {"method": "r²SCAN", "program": "dft", "energy_above_hull_meV_per_atom": 48, "magnetic_order": "antiferromagnetic", "kind_of_order_is_decided_in_this_method": false}, "notes_on_the_results": {"notes": ["By Löwdin's projections, As's p orbital along the axis of Vzz holds 1.32 electrons, and the two across it 1.30 each on average. These counts move charge from anions to cations, so they compare only between sites with like neighbours, and to about 0.03 electron. In our tests an imbalance of under 0.2 electron followed the gradient poorly.", "At Mg, Co1, Co2, Co3, Co4, P1 and P2, a coarser mesh of k-points may change the gradient by up to a quarter, or by 0.04 × 10²¹ V/m² where it is small.", "Where the asymmetry is near 1, Vzz's sign and axis say little.", "The remaining notes are on the crystal's structure and ground state.", "The magnetic order is undecided, since the lowest states are too close to rank with confidence."]}, "run_times": {"this_property": ["r²SCAN single point with electric field gradients, 2 runs (22 atoms, spin-polarised): 3.1 min (330 k-points) and 3.6 min (728 k-points) on 16 vCPUs (AMD EPYC).", "r²SCAN single point (22 atoms, 330 k-points, spin-polarised): 2.1 min on 16 vCPUs (AMD EPYC).", "Together these used 2.4 vCPU-hours."]}}